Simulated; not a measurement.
{"material": "amorphous Al₅₃La₄₇ oxide", "nominal_atomic_percent": {"Al": 21.2, "La": 18.8, "O": 60.0}, "how_its_cells_were_made": "The learned potential PET-MAD-S 1.6 cooled 6 melts of about 100 atoms (starting temperature 3400 to 3900 K) at 75 to 85 K/ps, with its pressure corrected to DFT's, to 45% of their starting temperature, and then to 300 K in a few ps. VASP, in r²SCAN+rVV10 without spin, then relaxed each glass's atoms and volume at 0 K. Springs kept the hot anions from pairing. So fast a quench leaves more disorder than a real glass has, and the composition may really crystallise or unmix.", "cell": "Number 4 of 6. One cell's values scatter about the glass's.", "atoms_in_the_cell": {"Al": 22, "La": 18, "O": 60}, "structure": {"method": "A learned potential's quench, last relaxed in r²SCAN+rVV10 by our DFT code.", "cubic_cell_side_angstrom": 11.274, "positions_angstrom": {"Al": [[8.6, 10.08, 11.18], [8.95, 4.2, 1.68], [11.1, 2.96, 3.25], [6.72, 3.68, 3.94], [10.23, 4.83, 8.51], [0.58, 5.79, 2.02], [3.54, 6.6, 8.18], [2.83, 6.2, 0.04], [10.75, 0.24, 1.63], [8.65, 1.44, 7.77], [11.05, 9.51, 4.21], [7.8, 3.32, 10.28], [6.51, 0.31, 8.72], [6.94, 9.47, 2.95], [2.66, 1.19, 0.7], [5.46, 8.68, 7.48], [4.72, 5.39, 5.45], [4.43, 10.84, 2.26], [10.34, 8.1, 9.09], [5.65, 2.27, 2.12], [6.36, 0.84, 0.04], [10.91, 2.76, 6.63]], "La": [[1.53, 0.79, 4.89], [11.18, 2.26, 10.38], [5.3, 0.1, 5.54], [4.66, 9.37, 10.54], [8.54, 9.18, 6.26], [3.48, 8.45, 4.21], [7.54, 6.6, 9.66], [3.37, 0.98, 8.48], [3.12, 4.28, 2.98], [1.21, 9.34, 0.27], [9.28, 7.73, 2.04], [8.67, 1.22, 4.32], [2.25, 4.21, 7.49], [1.71, 9.22, 7.7], [0.23, 6.62, 5.55], [4.38, 3.62, 10.68], [6.34, 3.6, 7.51], [5.95, 6.48, 1.9]], "O": [[9.83, 6.49, 8.79], [5.86, 0.44, 1.71], [0.36, 4.1, 9.28], [4.41, 6.37, 4.02], [7.97, 11.1, 7.59], [3.0, 7.91, 0.33], [8.28, 3.56, 3.19], [6.19, 1.95, 3.89], [10.18, 1.62, 2.5], [7.28, 10.45, 4.38], [4.08, 8.18, 8.49], [4.98, 8.97, 5.82], [9.98, 11.16, 0.08], [7.58, 1.84, 9.19], [3.63, 11.1, 3.78], [7.34, 7.81, 3.31], [6.18, 7.68, 11.1], [4.2, 5.44, 0.85], [0.68, 8.32, 9.62], [1.73, 5.12, 0.92], [3.45, 4.16, 5.36], [11.11, 10.03, 2.51], [8.09, 9.76, 1.59], [6.32, 4.63, 5.33], [1.35, 2.22, 6.79], [6.43, 4.44, 9.9], [1.52, 2.61, 3.28], [5.45, 10.23, 8.29], [4.08, 3.29, 8.4], [0.99, 0.77, 0.95], [7.19, 10.82, 10.46], [10.49, 8.72, 7.42], [2.9, 11.09, 6.49], [0.13, 7.33, 1.41], [2.39, 2.09, 10.47], [5.13, 0.87, 10.09], [8.21, 5.75, 1.23], [10.84, 4.55, 6.82], [5.63, 1.36, 7.4], [3.34, 10.81, 0.91], [2.11, 6.79, 7.08], [1.3, 8.99, 4.95], [10.64, 4.47, 2.35], [9.16, 8.61, 10.36], [3.09, 5.7, 9.61], [8.19, 2.34, 6.34], [4.72, 5.82, 7.16], [6.63, 2.51, 0.5], [7.04, 7.94, 7.69], [2.47, 10.36, 9.56], [10.68, 2.54, 4.91], [1.28, 5.94, 3.65], [9.17, 3.31, 0.16], [10.32, 1.79, 8.02], [5.19, 9.25, 2.51], [10.42, 10.89, 5.09], [3.89, 2.21, 1.56], [10.03, 8.08, 4.43], [5.62, 4.04, 2.61], [8.66, 4.16, 8.86]]}}, "density": {"method": "The volume that VASP's r²SCAN+rVV10 gave after the learned potential's quench.", "known_error": "It was 4% from the measured density (root mean square) in 45 oxide glasses and dense films.", "g_per_cm3": 4.7}, "thermal_conductivity": {"method": "Calculated by the harmonic theory of Allen and Feldman, in r²SCAN+rVV10 without spin, by our plane-wave PAW DFT code. That relaxed the cell's atoms again at its volume, to 0.003 eV/Å, and found its force constants by perturbation theory, at 500 eV and Γ. They were interpolated to 4×4×4 wavevectors, with the long-ranged forces of the Born charges. A mode's diffusivity sums its couplings to the others by the heat flux, and we gave that sum's delta function a Gaussian's standard deviation of 1.1 meV, which is four spacings of the lower half of the modes. The modes have Bose–Einstein statistics, and the structure is frozen at every temperature. Anharmonicity, the long free paths of sound waves, any electrons' heat and a film's interfaces are left out.", "known_error": "It usually reads low, and it failed its check on films. For about 55 bulk oxide glasses at room temperature, it gave a median 0.8 of the measured value, and 0.65 to 1.1 for eight in ten. About a quarter of those were measured as diffusivities, which we multiplied by our own heat capacities. For 19 oxide and nitride films the median was 0.8 too, but that range was 0.5 to 1.6, and it predicted the changes between one laboratory's films no better than assuming none. In–Zn and In–Ga–Zn oxides read 0.45 to 0.75, and no oxide of Hf or Zr could be checked. Other temperatures are nearly unchecked, and the cold values can be much lower still, as Si₃N₄'s was at 100 K.", "at_300_k_w_per_m_k": 0.772, "along_x_y_and_z_at_300_k_w_per_m_k": [0.778, 0.766, 0.772], "by_temperature_w_per_m_k": {"100 K": 0.373, "150 K": 0.525, "200 K": 0.637, "250 K": 0.716, "300 K": 0.772, "400 K": 0.842, "500 K": 0.882, "600 K": 0.906}}, "dielectric_response": {"method": "Perturbation theory in r²SCAN+rVV10 by our DFT code, on a shifted 2×2×2 mesh, with the ions' part from the harmonic modes at Γ. One soft mode can dominate that part in a cell.", "known_error": "These weren't themselves checked against measurements. In 356 oxide cells both constants were a median 2% above those of a method in VASP, whose static constant erred by about 25% against measured oxides. That one was 1.6 to 1.8 times too high for five of nine films with much La or Zr, and only 0.4 to 0.6 of the four highest measured constants, those of Nb₂O₅, SrTa₂O₆, LaLuO₃ and a bismuth borate.", "electronic_dielectric_constant": 3.42, "static_dielectric_constant": 14.9, "mean_born_charges_e": {"Al": 2.66, "La": 3.96, "O": -2.16}}, "run_times": ["r²SCAN+rVV10 relaxation, perturbation theory with a field and Allen–Feldman sums in our DFT code (100 atoms): 424 s on 16 vCPUs (AMD EPYC)."]}